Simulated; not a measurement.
{"formula": "C11H11I2N5O4", "space_group": "C2/c", "property": "Bader charges", "method": {"name": "r²SCAN+rVV10, with Bader's analysis of the density", "program": "our DFT code", "known_error": "In our tests on over 100 crystals, our DFT code's and VASP's mean charges of an element differed by 0.01 e in the median, and by about 0.3 e at most, in perchlorates, where our DFT code's match a calculation with all the electrons."}, "notes": ["Sites are numbered by element in the order of the structure's list, and are given only where an element's atoms differ by 0.05 e or more.", "A Bader charge is not an oxidation state: in a salt it's usually smaller, and in an alloy it also counts how the atoms share the space.", "Our own script averages the atoms' charges, and gives any maximum of the density on a bond between two like atoms of a non-metal or metalloid to those atoms.", "The values leave out spin–orbit coupling.", "The remaining notes are on the crystal's structure and ground state.", "In a crystal of molecules, the gap in r²SCAN+rVV10 was typically 35 to 45% narrower than by G₀W₀ in our tests."], "values": {"mean_charges_e": {"C": 0.85, "H": 0.1, "O": -1.24, "N": -1.3, "I": 0.48}, "charges_of_unlike_sites_e": {"C1": 1.18, "C2": 1.19, "C3": 1.49, "C4": -0.02, "C5": 1.48, "C6": -0.03, "H1": 0.18, "H2": 0.16, "H3": 0.06, "H4": 0.08, "H5": 0.09, "H6": 0.08}, "mean_basin_volumes_Å3": {"C": 7.3, "H": 6.0, "O": 18.6, "N": 14.1, "I": 39.4}}, "structure": {"cell": {"a": 30.259, "b": 6.052, "c": 8.117, "beta": 94.93}, "sites": [["C", "4e", 0, 0.1304, 0.25], ["C", "8f", 0.0284, 0.4557, 0.3488], ["C", "8f", 0.1371, 0.3772, 0.1761], ["C", "8f", 0.1812, 0.464, 0.2512], ["C", "8f", 0.189, 0.127, 0.0981], ["C", "8f", 0.2157, 0.3069, 0.1898], ["H", "4e", 0, 0.9503, 0.25], ["H", "8f", 0.0523, 0.4574, 0.9329], ["H", "8f", 0.1805, 0.4562, 0.3855], ["H", "8f", 0.1848, 0.3633, 0.7154], ["H", "8f", 0.237, 0.2338, 0.2902], ["H", "8f", 0.2371, 0.3853, 0.1048], ["O", "8f", 0.1008, 0.4607, 0.183], ["O", "8f", 0.2032, 0.0375, 0.5342], ["N", "4e", 0, 0.5729, 0.25], ["N", "8f", 0.0294, 0.2353, 0.3528], ["N", "8f", 0.1446, 0.1814, 0.0953], ["I", "8f", 0.0924, 0.0148, 0.4884]], "relaxed_in": "r²SCAN+rVV10", "starting_structure": "a measured one from the Crystallography Open Database"}, "ground_state": {"method": "r²SCAN+rVV10", "program": "our DFT code", "energy_above_hull_meV_per_atom": 270, "magnetic_order": "none"}, "run_times": {"this_property": ["Our DFT code, r²SCAN+rVV10 single point with Bader charges (66 atoms, 48 k-points): 39 s on 16 vCPUs (Intel Xeon)."]}}